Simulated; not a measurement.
{"material": "Fm-3m GdSb(100) on Im-3m Fe(100)", "family": "joints between two conductors", "design": {"substrate": "Fe", "film": "GdSb", "fit": 1}, "method": "One abrupt interface between two stoichiometric slabs in vacuum, at 0 K, with the film strained to the substrate. Indices are on the axes of each space group's standard setting. Each crystal was relaxed beforehand in r²SCAN+rVV10 in VASP. The learned potential PET-MAD ranked its faces and endings, and with D3 chose the arrangement, and but for magnetic metals and some other magnets set the film's thinning and inner displacements and each slab's far face, which DFT holds as they are. r²SCAN+rVV10 in our DFT code (PAW, 480 eV, dipole correction) relaxed up to 6 Å on each side of the interface, and the same atoms of each slab alone, for up to three pairs of endings. The values are those of the pair with the highest work of separation less the cost of its two cuts, which is the potential's less what the bare slabs gain in DFT.", "check_against_measurements": {"summary": "The works were compared with published values for 30 pairs. The 6 pairs of solid elements, whose values rest on estimated surface energies, were 0.27 J/m² off (root mean square), but the 24 of a metal on a carbide, nitride or boride, mostly measured as liquid drops and then raised by 28% (the median by which the solid metals' calculated surface energies exceed their liquids' measured surface tensions), were 1.3 J/m² too high on average, and their differences hardly beat predicting none (1.15 against 1.26 J/m²). The work functions of 41 faces, nearly all of elements, were 0.31 eV off, and 0.11 eV too low on average. Works between other compounds, and the distance, are unchecked. About a fifth of the library was added after this comparison: most of its magnets, ordered alloys and semimetals, every crystal of over 24 atoms, and those with Pr, Nd or a noble gas.", "properties": {"work of separation": {"bar": "missed, with an error in a change of 1.18 J/m², against a bar of 0.45 and 1.44 for predicting no change", "least_change_taken_as_resolved": "1.45 J/m²"}, "contact potential": {"bar": "missed, with an error in a change of 0.41 eV, against a bar of 0.30 and 0.82 for predicting no change", "least_change_taken_as_resolved": "0.45 eV"}}}, "known_limit": "Where our DFT code holds a lanthanide's 4f shell in the core, it uses pslibrary's PAW files with an added f projector. That projector was set by agreement with VASP, so a repeat in VASP isn't wholly independent.", "warnings": ["The 4f electrons of Gd are held in the core, as for a trivalent atom, by pslibrary's PAW files with an added f projector that was set by agreement with VASP.", "Nothing tests how far the two crystals would react in time, or whether this interface could be grown. Other faces, endings or oxygen contents can give very different values."], "caution": "Some of these results are doubtful; see the notes after them.", "substrate": {"formula": "Fe", "space_group": "Im-3m", "lattice_lengths_A": [2.855, 2.855, 2.855], "face": "(100)", "cells_in_the_ending": 1, "outer_planes_before_relaxing": "Fe, Fe at 1.4 Å, Fe at 2.9 Å", "bare_work_function_eV": 3.82}, "film": {"formula": "GdSb", "space_group": "Fm-3m", "lattice_lengths_A": [6.228, 6.228, 6.228], "face": "(100)", "cells_in_the_ending": 1, "outer_planes_before_relaxing": "GdSb, GdSb at 3.1 Å", "on_the_relaxed_bare_face": "each element's outermost atom lies at a depth of 0.0 Å for Sb and 0.2 Å for Gd", "note": "The lattice lengths are the unstrained crystal's, and the bare levels the strained film's.", "bare_work_function_eV": 4.09}, "fit": "2 cells of GdSb(100) on 5 of Fe(100), with [010] along [02-1], in 40.8 Å² and 61 atoms; the film is strained by +2.5% and +2.5% in the plane and −0.6% along its normal", "values": {"work_of_separation_J_per_m2": 1.66, "shortest_distance_across_A": 2.63, "contact_potential_eV": 0.28}, "standard_errors": {"contact_potential_eV": 0.05}, "definitions": {"work_of_separation_J_per_m2": "The energy to part the interface into two relaxed slabs, with the film still strained.", "shortest_distance_across_A": "The shortest distance between an atom of the substrate and one of the film.", "contact_potential_eV": "The film's work function less the substrate's, on the bare faces that join.", "standard_errors": "Rough allowances for tied endings, a field in a slab, charge in r²SCAN's bands or a semimetal's gap on the k-mesh. They aren't statistical, and leave out the method's own error."}, "search": ["the learned potential PET-MAD, with D3's dispersion, relaxed 32 placings, and has a work of separation of 2.60 J/m² for this one", "GdSb ends, before relaxing and in one cell of its face, in GdSb, GdSb at 3.1 Å", "the potential has no spin, and was given Cr in place of Fe and Y in place of Gd", "in the search, ferromagnetic Fe kept its bulk's structure throughout"], "other_endings": [], "bonding": "shortest distance across 2.63 Å (Sb–Fe, the film's atom first); contacts within 1.17 times their covalent radii and 0.7 Å of both atoms' shortest: Sb–Fe 14.7 per nm² at 2.63–2.97 Å, Gd–Fe 14.7 per nm² at 2.87–3.21 Å", "structure": {"cell_A": [[2.855, 5.71, 0.0], [-5.71, 2.855, 0.0], [0.0, 0.0, 36.0]], "symbols": "Fe Fe Fe Fe Fe Fe Fe Fe Fe Fe Fe Fe Fe Fe Fe Fe Fe Fe Fe Fe Fe Fe Fe Fe Fe Fe Fe Fe Fe Fe Fe Fe Fe Fe Fe Fe Fe Fe Fe Fe Fe Fe Fe Fe Fe Gd Sb Gd Sb Gd Sb Gd Sb Gd Sb Gd Sb Gd Sb Gd Sb", "substrate_atoms": 45, "positions_from_the_learned_potential_A": [[-2.86, 2.86, 6.55], [-1.43, 4.28, 7.97], [-2.86, 2.86, 9.4], [-1.43, 4.28, 10.83], [-2.86, 2.86, 12.26], [-1.43, 4.28, 13.68], [-2.86, 2.86, 15.11], [-1.43, 4.28, 16.54], [-2.86, 2.86, 17.97], [-2.86, 5.71, 6.55], [-1.43, 7.14, 7.97], [-2.86, 5.71, 9.4], [-1.43, 7.14, 10.83], [-2.86, 5.71, 12.26], [-1.43, 7.14, 13.68], [-2.86, 5.71, 15.11], [-1.43, 7.14, 16.54], [-2.86, 5.71, 17.97], [0.0, 0.0, 6.55], [-4.28, 4.28, 7.97], [0.0, 0.0, 9.4], [-4.28, 4.28, 10.83], [0.0, 0.0, 12.26], [-4.28, 4.28, 13.68], [0.0, 0.0, 15.11], [-4.28, 4.28, 16.54], [0.0, 0.0, 17.97], [0.0, 2.86, 6.55], [1.43, 4.28, 7.97], [0.0, 2.86, 9.4], [1.43, 4.28, 10.83], [0.0, 2.86, 12.26], [1.43, 4.28, 13.68], [0.0, 2.86, 15.11], [1.43, 4.28, 16.54], [0.0, 2.86, 17.97], [0.0, 5.71, 6.55], [-1.43, 1.43, 7.97], [0.0, 5.71, 9.4], [-1.43, 1.43, 10.83], [0.0, 5.71, 12.26], [-1.43, 1.43, 13.68], [0.0, 5.71, 15.11], [-1.43, 1.43, 16.54], [0.0, 5.71, 17.97], [-2.14, 2.14, 29.23], [-5.0, 3.57, 29.45], [-4.99, 3.57, 26.33], [-2.14, 2.14, 26.26], [-2.09, 2.1, 23.22], [-4.96, 3.56, 23.28], [-4.5, 3.79, 20.27], [-1.81, 1.69, 19.99], [-3.57, 6.43, 29.23], [-0.71, 5.0, 29.45], [-0.71, 5.0, 26.33], [-3.57, 6.43, 26.26], [-3.61, 6.47, 23.22], [-0.75, 5.02, 23.28], [-1.21, 4.78, 20.27], [1.81, 4.01, 19.99]], "relaxed_positions_A": [[-2.86, 2.86, 6.55], [-1.43, 4.28, 7.97], [-2.86, 2.86, 9.4], [-1.43, 4.28, 10.83], [-2.86, 2.86, 12.26], [-1.43, 4.29, 13.68], [-2.86, 2.88, 15.12], [-1.32, 4.3, 16.58], [-2.84, 2.98, 17.92], [-2.86, 5.71, 6.55], [-1.43, 7.14, 7.97], [-2.86, 5.71, 9.4], [-1.43, 7.14, 10.83], [-2.86, 5.71, 12.26], [-1.43, 7.14, 13.68], [-2.85, 5.68, 15.13], [-1.43, 7.14, 16.55], [-2.86, 5.59, 17.93], [0.0, 0.0, 6.55], [-4.28, 4.28, 7.97], [0.0, 0.0, 9.4], [-4.28, 4.28, 10.83], [0.0, 0.0, 12.26], [-4.28, 4.27, 13.68], [-0.02, -0.02, 15.11], [-4.38, 4.26, 16.58], [-0.17, -0.22, 17.97], [0.0, 2.86, 6.55], [1.43, 4.28, 7.97], [0.0, 2.86, 9.4], [1.43, 4.28, 10.83], [0.0, 2.86, 12.26], [1.43, 4.28, 13.68], [0.0, 2.86, 15.08], [1.39, 4.23, 16.51], [0.02, 2.84, 18.13], [0.0, 5.71, 6.55], [-1.43, 1.43, 7.97], [0.0, 5.71, 9.4], [-1.43, 1.43, 10.83], [0.0, 5.71, 12.26], [-1.43, 1.43, 13.68], [0.01, 5.73, 15.11], [-1.39, 1.48, 16.51], [0.16, 5.94, 17.96], [-2.13, 2.12, 29.38], [-4.98, 3.55, 29.6], [-4.98, 3.55, 26.48], [-2.13, 2.13, 26.41], [-2.12, 2.1, 23.34], [-4.96, 3.56, 23.38], [-4.64, 3.64, 20.35], [-1.94, 1.86, 20.14], [-3.56, 6.41, 29.38], [-0.7, 4.98, 29.6], [-0.7, 4.98, 26.48], [-3.56, 6.41, 26.41], [-3.56, 6.44, 23.34], [-0.72, 4.97, 23.38], [-1.04, 4.9, 20.35], [1.97, 3.82, 20.16]], "largest_force_eV_per_A": 0.089}, "notes_on_the_results": {"warnings": ["GdSb has few states at its Fermi level, which its faces, strain or doping can therefore move, and it's calculated without spin–orbit coupling. On this k-mesh its slab shows a gap of 0.10 eV, within which that level is unsure, and the standard errors allow half of it.", "Relaxation hadn't settled in the joined cell (0.09 eV/Å)."]}, "run_times": ["structure search with the learned potential PET-MAD and D3 (61 atoms): 65 s on 16 vCPUs (AMD EPYC).", "r²SCAN+rVV10 relaxation of a slab in our DFT code, 4 runs (16 to 61 atoms): 83 to 4,557 s each on 16 vCPUs (Intel Xeon).", "r²SCAN+rVV10 single point of a slab in our DFT code (61 atoms): 2,987 s on 60 vCPUs (Intel Xeon).", "r²SCAN+rVV10 relaxation of a slab in our DFT code (45 atoms): 187 s on 16 vCPUs (AMD EPYC).", "r²SCAN+rVV10 single point of a slab in our DFT code (45 atoms): 334 s on 16 vCPUs (Intel Xeon).", "r²SCAN+rVV10 single point of a slab in our DFT code (16 atoms): 124 s on 16 vCPUs (Intel Xeon)."]}